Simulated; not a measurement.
{"formula": "MgZrRhCu", "space_group": "F-43m", "property": "optical response and colour of a metal", "method": {"name": "r²SCAN", "program": "dft", "known_error": "In our tests on 21 metals, its reflectance near 633 nm missed the measured one by 4 percentage points in the median, but by 19 to 28 in copper, TiN and AuAl₂, and in an earlier test by 38 in VN."}, "notes": ["The spectrum is that of independent particles, without local fields or spin–orbit coupling. The free electrons' damping isn't calculated, but taken as 0.1 eV. The transitions between bands are smeared by 0.1 eV, and their lifetimes, which would smooth peaks and dips, are left out.", "A reflectance is a flat surface's at normal incidence, and the colour is that of its mirror reflection in daylight. They and ε are means over polarisations. The film is free-standing and has that mean ε, and the sunlight is AM1.5G. The sphere is far smaller than the wavelength, and a value for a range is a mean over photon energy. The dip is the lowest clear local minimum from 390 to 750 nm, and its place is only rough.", "r²SCAN puts the filled d bands of Cu too high, so any transitions from them begin too low, in a true metal by some tenths of an eV.", "The lowest plasmon is taken as the first energy at which ε₁ rises through zero with an ε₂ under 2, or under 5 if that zero is sharp. The strongest peak of energy loss can lie far higher. Over 8 eV ε₁ often grazes zero, so the plasmon can be many eV wide, and another zero could have counted. Its energy hasn't been tested against measurement."], "values": {"unscreened_plasma_energy_of_free_electrons_eV": 5.16, "lowest_plasmon_eV": 13.08, "interband_onset_eV": null, "reflectance_percent": {"450 nm": 50, "550 nm": 40, "633 nm": 38, "650 nm": 40}, "permittivity_at_633_nm": {"ε1": 2.7, "ε2": 10}, "dip_in_reflectance": {"wavelength_nm": 600, "reflectance_percent": 37}, "interband_ε2": {"0.5 eV": 94, "0.75 eV": 36, "1 eV": 18, "1.25 eV": 11, "1.5 eV": 8.6, "2 eV": 9.9, "3 eV": 21, "5 eV": 9.0}, "colour_CIELAB": {"L*": 70, "a*": 0, "b*": -10, "C*": 11}, "sunlight_absorbed_by_an_opaque_piece_percent": 42, "daylight_through_a_10_nm_film_percent": 34, "absorption_of_a_small_sphere_in_water_um2_per_um3": {"400 to 700 nm": 13, "700 to 1350 nm": 9.3}, "mean_interband_ε2_from_800_to_2500_nm": 28}, "structure": {"cell": {"a": 6.384}, "sites": [["Mg", "4a", 0, 0, 0], ["Zr", "4b", 0.5, 0.5, 0.5], ["Rh", "4c", 0.25, 0.25, 0.25], ["Cu", "4d", 0.75, 0.75, 0.75]], "relaxed_in": "r²SCAN", "starting_structure": "a calculated one from the Alexandria database"}, "ground_state": {"method": "r²SCAN", "program": "dft", "energy_above_hull_meV_per_atom": 74, "magnetic_order": "none"}, "notes_on_the_results": {"notes": ["The mean ε₁ first rises through zero at 1.73 eV, but with an ε₂ of 11 that is too damped to count as a plasmon. The lowest zero that is sharp, or has little loss, is the plasmon at 13.08 eV.", "Up to 8 eV, the mean ε₂ of the transitions between bands has local peaks of 20 at 2.9 eV and 12 at 4.7 eV. It is already over 1 at 0.3 eV, the lowest energy that is looked at, so no onset is given. A clear window, in which it stays under 1 just above the plasmon, is looked for only where the plasmon lies under 5 eV.", "Between 0.5 and 5 eV, a small sphere of it in water absorbs with its most prominent peak at 3.48 eV, where its cross-section for each volume is 44 μm² per μm³ and ε is −1.9 + 8.1i. By 5 eV that cross-section has risen further, to 58. The sphere's plasmon needs ε₁ near −3.5 and a small ε₂."]}, "run_times": {"this_property": ["r²SCAN single point with independent-particle optics (4 atoms, 1,024 k-points, 61 bands, k·p interpolation between the k-points): 25 s on 4 vCPUs (AMD EPYC)."]}}